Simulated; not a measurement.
{"series": "Films of Ni2Ga3 (space group P-3m1) with diffuse faces", "what_changes": "the face and the current's direction", "about": "These values are gathered from the members' own records, and the series may have further members that aren't given here. A pair of members is compared in the methods that have both. The methods disagree on it if two put it in opposite orders, each by more than any stated margin, and it's otherwise too close to tell if one is within that margin. Signs are counted likewise. A percentage is null where the mean size is within the margin. Agreement between methods doesn't show that they're right.", "quantities": [{"quantity": "the resistivity at 10 nm and 295 K, in µΩ cm", "methods_and_checks": ["Plane-wave PAW DFT, on perfect crystals, each at its functional's own 0 K lattice. Each film or square line is a flawless single crystal at 295 K, with the bulk's bands, and with walls that are assumed to scatter every electron diffusely. Grain boundaries, liners, surface states and confinement are left out, so the narrowest widths only show that model's limit. It's solved in the relaxation-time approximation, in which each state takes the transport time of the nearest patch of the Fermi surface in the bulk's full Boltzmann solution for scattering by phonons. A mean is over 192 evenly spread orientations, as for long grains in series. This model passed its lab check on elemental metals' films. With diffuse faces the main method differed from 16 measured rises in resistivity of thin single-crystal films, of 6 elemental metals and nearly all from one laboratory, by 39% on average (12 too low), where our limit for passing is 50%, and gave about half of the one magnet's. It differed from 12 less certain values by a factor of 1.5 on average. An earlier study of this model missed a stricter limit on more films. Lines are unchecked. No compound has a firm check. The indices count a conventional cell whose a, b and c are 4.02, 4.02 and 4.85 Å."], "members": [{"member": "(0001), with the current along [11-20]", "r²SCAN": 10.9, "PBEsol": 10.9, "RPBE": 12.3}, {"member": "(0001), with the current at right angles to [11-20]", "r²SCAN": 10.9, "PBEsol": 10.9, "RPBE": 12.3}, {"member": "(10-10), with the current along [-12-10]", "r²SCAN": 12.6, "PBEsol": 12.7, "RPBE": 14.7}, {"member": "(10-10), with the current at right angles to [-12-10]", "r²SCAN": 15.7, "PBEsol": 15.5, "RPBE": 18.7}, {"member": "(11-20), with the current along [0001]", "r²SCAN": 15.2, "PBEsol": 15.1, "RPBE": 18.3}, {"member": "(11-20), with the current at right angles to [0001]", "r²SCAN": 10.9, "PBEsol": 11.0, "RPBE": 13.0}, {"member": "(10-11), with the current along [-12-10]", "r²SCAN": 12.1, "PBEsol": 12.2, "RPBE": 14.1}, {"member": "(10-11), with the current at right angles to [-12-10]", "r²SCAN": 18.7, "PBEsol": 18.6, "RPBE": 22.0}], "agreement": {"margin": 0.1, "all methods": {"on_each_member's_sign": {"agree": 8, "disagree": 0}, "on_each_pair's_order": {"agree": 25, "disagree": 0, "too_close_to_tell": 3}}, "PBEsol against r²SCAN": {"on_each_member's_sign": {"agree": 8, "disagree": 0}, "on_each_pair's_order": {"agree": 25, "disagree": 0, "too_close_to_tell": 3}, "mean_difference": -0.0125, "mean_absolute_difference_as_percent_of_the_mean_size": 0.7, "mean_absolute_difference_in_changes_between_members_as_percent_of_their_mean_size": 4.0}, "RPBE against r²SCAN": {"on_each_member's_sign": {"agree": 8, "disagree": 0}, "on_each_pair's_order": {"agree": 25, "disagree": 0, "too_close_to_tell": 3}, "mean_difference": 2.3, "mean_absolute_difference_as_percent_of_the_mean_size": 17.2, "mean_absolute_difference_in_changes_between_members_as_percent_of_their_mean_size": 27.0}}}]}